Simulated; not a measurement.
{"property": "hyperfine couplings of a paramagnetic defect, as ESR and ENDOR would see them", "host": "wurtzite GaN", "formula": "GaN", "defect": "As on a site of N next to Li on a site of Ga", "symbol": "As_N–Li_Ga", "charge": 1, "spin_S": "1/2", "method": "Every coupling is calculated by DFT, and not measured, in the plane-wave PAW program VASP 6.6.1 (a patched build), with the tensors as in Szász, Hornos, Marsman and Gali (Phys. Rev. B 88, 075202). Each is under its method's name: the screened hybrid HSE06; DD-PBE0, an unscreened hybrid with a share of 1/ε∞ = 0.184 of exact exchange (with ε∞ from r²SCAN in our DFT code); the meta-GGA r²SCAN; or the GGA PBEsol. With less exact exchange a trapped carrier tends to spread further. The cell has 156 sites, on r²SCAN's lattice from our DFT code, with the Γ point alone, a cutoff of 435 eV and the PAW files As_GW, Ga_d_GW, Li_sv_GW and N. The starting structure and the spin came from an earlier search over sites, shapes and spins, in r²SCAN and HSE06 in our DFT code. HSE06 relaxed it at that spin, aiming at forces under 0.05 eV/Å. Each method was then made self-consistent at that one structure and spin, from HSE06's orbitals. To show the one k-point's error, which is probably smaller in the hybrids, PBEsol was also run on a 2×2×2 Monkhorst–Pack mesh. The contact term includes VASP's perturbative term for the core's polarisation at N, which VASP finds with a GGA's potential in every method. It leaves out the frozen core's polarisation at As and Ga. The calculation is scalar-relativistic, with no spin–orbit coupling, and so has no g shift and no orbital term. It has no vibrations either. Nuclear spins, moments and abundances are from EasySpin's table, after Stone (IAEA INDC(NDS)-0658 and 0650).", "lab_check": "For nuclei other than transition-metal guests' own, the method passed its check against 73 measured couplings of 45 centres: HSE06's median error in a coupling's size was 7%, with 65 within 30%. DD-PBE0's was 7%, r²SCAN's 10% and PBEsol's 19%. HSE06's median error in 16 measured quadrupole couplings' sizes was 8%, and 58 of 71 centres had the point group of their source's model. Signs weren't checked, and many of the measured values were read from abstracts or from others' tables. Another 8 measured centres have no finished calculation.", "known_error": "In tests in HSE06 on a few centres, the largest coupling of the atom with the most spin changed by up to 7% in a cell twice as large (5 centres, in SiC, AlN, Si₃N₄ and HfO₂), by up to 3% with a higher cutoff and finer grids (9 centres), and by under 1% when relaxed further (10). In the first two of those tests, weaker couplings changed by up to 11% and 6%. All of those were at the Γ point. For five more centres in smaller cells of InGaZnO₄, In₂O₃ and ZnO, three of them at a mean-value point, the higher cutoff and finer grids changed none by over 4%. In narrower gaps the spin reaches further, and the errors are larger: for Se⁺ in Si, in PBEsol, 512 sites on a mesh changed the nearest Si's coupling by about 20%, and a weaker one by over a factor of two. Each PAW file was tested on a few small radicals or free ions, against all-electron X2C in PySCF in the same functional, with the coupling's operator by our own code. Each isotope below has VASP's error in a for the worst test with s-like spin, and for the worst with pure p or d spin, whose a comes from polarisation alone, where there was such a test. Those errors are percentages of the all-electron HSE06 value, and a positive one lies on the side away from zero. With p or d spin, much of r²SCAN's and PBEsol's difference from HSE06 in a is this error in the core's treatment, so b and the atoms' spins compare the functionals more fairly. The field gradients weren't tested in that way. Quadrupole couplings of B, Zn, Ga, Ge and In may be somewhat off. Searching 61 defects again, with three times the random moves, found a lower state at 7 of their 183 stable charges (4%).", "definitions": "Couplings are for H = S·A·I, with the state's whole spin S, and include the sign of the isotope's magnetic moment. The isotropic part a is the contact term. The axial part b is half of the dipolar principal value of largest size, so an axial tensor has a + 2b along its axis and a − b across it. At g = 2, 28.0 MHz splits a line by 1 mT. Vzz is the electric field gradient's principal value of largest size, and η is |Vxx − Vyy|/|Vzz|. In the methods other than HSE06, b and Vzz are from the principal values whose axes lie nearest to HSE06's. An atom's spin is the net spin, in electrons, of all the space that is nearer to it than to any other atom, so a vacancy's is shared among its neighbours. The parts by angular momentum are those within its PAW sphere, which misses much of a diffuse orbital and can take in some of a neighbour's. Places are in Å from the defect's middle. They and the axes are in the Cartesian frame of the primitive cell below. A small v is a vacancy.", "notes": ["The search met a lower state, at this charge or another, in which the host had rearranged further or another defect had formed. That state wasn't taken as a start.", "The quadrupole coupling of Li may be somewhat too large. "], "structure_in_HSE06": {"in_words": "One As lies 0.92 Å from a 4-fold site of N, with 1 N at 2.01 Å, 1 Li at 2.32 Å and 2 Ga at 2.41 to 2.46 Å. One Li lies between the sites, with 3 N at 1.89 to 2.06 Å, 1 As at 2.32 Å and 3 Ga at 2.41 to 2.58 Å. A 4-fold site of Ga is empty, 1.14 Å from the As and 1.18 Å from the Li. Those two atoms are 2.32 Å apart.", "atoms_as_element_x_y_z_spin": ["As -0.75 -0.73 -0.49 0.40", "Li 0.79 0.70 0.50 0.01", "N 1.24 -0.93 -0.68 0.00", "N -0.06 0.03 2.06 0.16", "N 0.00 2.00 -0.68 0.10", "Ga -1.56 -2.91 0.12 0.03", "Ga 1.56 2.91 -0.05 0.00", "Ga -1.56 -0.82 -2.81 0.05", "Ga 3.16 0.06 -0.01 0.00", "Ga -0.07 1.88 2.62 0.00", "N 1.53 2.78 1.92 0.00"]}, "spin_on_all_atoms_by_element": {"HSE06": {"As": 0.41, "Ga": 0.14, "Li": 0.01, "N": 0.45}, "DD-PBE0": {"As": 0.39, "Ga": 0.14, "Li": 0.01, "N": 0.46}, "r²SCAN": {"As": 0.37, "Ga": 0.13, "Li": 0.01, "N": 0.49}, "PBEsol": {"As": 0.34, "Ga": 0.16, "Li": 0.01, "N": 0.49}, "PBEsol on the mesh": {"As": 0.34, "Ga": 0.16, "Li": 0.01, "N": 0.49}}, "isotopes": {"⁷⁵As": {"I": "3/2", "γ/2π_MHz/T": 7.315, "Q_barn": 0.314, "natural_abundance_percent": 100.0, "tests_on_radicals": {"with s-like spin": {"all_electron_a_in_HSE06_MHz": 1127, "VASP's_error_percent": {"HSE06": 2, "r²SCAN": -3, "PBEsol": 3}}, "with pure p spin": {"all_electron_a_in_HSE06_MHz": -25.0, "VASP's_error_percent": {"HSE06": 43, "r²SCAN": 218, "PBEsol": -30}}, "VASP's_error_in_b_in_HSE06_percent": 1}}, "⁷Li": {"I": "3/2", "γ/2π_MHz/T": 16.548, "Q_barn": -0.04, "natural_abundance_percent": 92.41, "tests_on_radicals": {"with s-like spin": {"all_electron_a_in_HSE06_MHz": 385, "VASP's_error_percent": {"HSE06": -5, "r²SCAN": -7, "PBEsol": -4}}}}, "⁶⁹Ga": {"I": "3/2", "γ/2π_MHz/T": 10.248, "Q_barn": 0.171, "natural_abundance_percent": 60.108, "tests_on_radicals": {"with s-like spin": {"all_electron_a_in_HSE06_MHz": 1783, "VASP's_error_percent": {"HSE06": -1, "r²SCAN": -3, "PBEsol": 0}}, "with pure p spin": {"all_electron_a_in_HSE06_MHz": -310, "VASP's_error_percent": {"HSE06": 22, "r²SCAN": 31, "PBEsol": 5}}, "VASP's_error_in_b_in_HSE06_percent": -2}}, "¹⁴N": {"I": "1", "γ/2π_MHz/T": 3.078, "Q_barn": 0.02044, "natural_abundance_percent": 99.632, "tests_on_radicals": {"with s-like spin": {"all_electron_a_in_HSE06_MHz": 127, "VASP's_error_percent": {"HSE06": 2, "r²SCAN": 13, "PBEsol": 5}}, "with pure p spin": {"all_electron_a_in_HSE06_MHz": 26.2, "VASP's_error_percent": {"HSE06": 6, "r²SCAN": 67, "PBEsol": 22}}, "VASP's_error_in_b_in_HSE06_percent": 3}}}, "about_the_shells": "No symmetry was imposed on the runs. The approximate point group has those of the crystal's operations that keep the nearby atoms within 0.07 Å (0.2 Å in a flexible network, if its bonds match), and the main spins and their couplings within 15%, in HSE06 or on a mesh if one was run. Spins and tensors are averaged over it, since the supercell and its k-point often have less symmetry than the defect. Where they split like nuclei by more than that, the group found is too low. A shell is the nuclei of one element that lie about as far from the defect's middle and whose principal values match within about 5% of the largest, by symmetry or by chance. Its values are their mean, and its place, neighbours and axis are those of one of them. Only the defect's own atoms, those with the most spin and the most strongly coupled are given, and none that lies nearly as close to the defect's image in the next cell. The values are for one frozen structure, whose spin can be gathered on fewer atoms than ESR finds. A real centre that hops or tunnels between like distortions shows their average, and one on another of the host's sites may differ.", "approximate_point_group": "C1", "shells": [{"nucleus": "⁷⁵As", "count": 1, "role": "the defect's own and the one with the most spin in HSE06", "place_Å": "-0.75 -0.73 -0.49", "neighbours": "1 N at 2.01 Å, 1 Li at 2.32 Å and 2 Ga at 2.41 to 2.46 Å", "spin_on_each_atom": {"HSE06": 0.405, "DD-PBE0": 0.39, "r²SCAN": 0.372, "PBEsol": 0.338, "PBEsol on the mesh": 0.342}, "spin_in_its_sphere_in_HSE06": {"s": 0.017, "p": 0.232, "d": 0.004}, "isotropic_a_MHz": {"HSE06": 294, "DD-PBE0": 255, "r²SCAN": 241, "PBEsol": 194, "PBEsol on the mesh": 198}, "axial_b_MHz": {"HSE06": 162, "DD-PBE0": 157, "r²SCAN": 151, "PBEsol": 135, "PBEsol on the mesh": 136}, "principal_values_in_HSE06_MHz": [619, 137, 127], "axis_of_b_in_HSE06": "-0.11 0.76 0.64", "quadrupole_coupling_eQVzz/h_MHz": {"HSE06": -242, "DD-PBE0": -236, "r²SCAN": -230, "PBEsol": -216, "PBEsol on the mesh": -214}, "η_in_HSE06": 0.79}, {"nucleus": "⁷Li", "count": 1, "role": "the defect's own", "place_Å": "0.79 0.70 0.50", "from_the_nearest_atom_with_the_most_spin_Å": 2.32, "neighbours": "3 N at 1.89 to 2.06 Å, 1 As at 2.32 Å and 3 Ga at 2.41 to 2.58 Å", "spin_on_each_atom": {"HSE06": 0.006, "DD-PBE0": 0.007, "r²SCAN": 0.006, "PBEsol": 0.01, "PBEsol on the mesh": 0.01}, "spin_in_its_sphere_in_HSE06": {"p": -0.001}, "isotropic_a_MHz": {"HSE06": 4.95, "DD-PBE0": 6.01, "PBEsol": 8.88, "PBEsol on the mesh": 8.54}, "axial_b_MHz": {"HSE06": -0.84, "DD-PBE0": -0.81, "r²SCAN": -0.8, "PBEsol": -0.75, "PBEsol on the mesh": -0.74}, "principal_values_in_HSE06_MHz": [6.34, 5.24, 3.26], "axis_of_b_in_HSE06": "-0.54 0.78 0.33", "quadrupole_coupling_eQVzz/h_MHz": {"HSE06": 0.36, "DD-PBE0": 0.36, "r²SCAN": 0.35, "PBEsol": 0.34, "PBEsol on the mesh": 0.33}, "η_in_HSE06": 0.98}, {"nucleus": "⁶⁹Ga", "count": 1, "place_Å": "-1.56 -0.82 -2.81", "from_the_nearest_atom_with_the_most_spin_Å": 2.46, "neighbours": "3 N at 1.91 to 1.94 Å and 1 As at 2.46 Å", "spin_on_each_atom": {"HSE06": 0.052, "DD-PBE0": 0.051, "r²SCAN": 0.047, "PBEsol": 0.046, "PBEsol on the mesh": 0.049}, "spin_in_its_sphere_in_HSE06": {"s": 0.003, "p": 0.022, "d": 0.008}, "isotropic_a_MHz": {"HSE06": 38.7, "DD-PBE0": 39.0, "r²SCAN": 36.9, "PBEsol": 50.0, "PBEsol on the mesh": 56.7}, "axial_b_MHz": {"HSE06": 17.4, "DD-PBE0": 16.9, "r²SCAN": 16.0, "PBEsol": 14.5, "PBEsol on the mesh": 15.6}, "principal_values_in_HSE06_MHz": [73.5, 21.4, 21.2], "axis_of_b_in_HSE06": "0.19 -0.07 0.98", "quadrupole_coupling_eQVzz/h_MHz": {"HSE06": 31.1, "DD-PBE0": 30.2, "r²SCAN": 28.4, "PBEsol": 27.3, "PBEsol on the mesh": 28.3}, "η_in_HSE06": 0.39}, {"nucleus": "¹⁴N", "count": 1, "place_Å": "-0.06 0.03 2.06", "from_the_nearest_atom_with_the_most_spin_Å": 2.75, "neighbours": "1 Li at 1.89 Å and 3 Ga at 1.90 to 1.93 Å", "spin_on_each_atom": {"HSE06": 0.164, "DD-PBE0": 0.16, "r²SCAN": 0.163, "PBEsol": 0.146, "PBEsol on the mesh": 0.151}, "spin_in_its_sphere_in_HSE06": {"s": 0.011, "p": 0.116}, "isotropic_a_MHz": {"HSE06": 25.9, "DD-PBE0": 24.0, "r²SCAN": 27.7, "PBEsol": 19.3, "PBEsol on the mesh": 19.9}, "core's_part_of_a_in_HSE06_MHz": -8.16, "axial_b_MHz": {"HSE06": 8.28, "DD-PBE0": 8.07, "r²SCAN": 8.21, "PBEsol": 7.03, "PBEsol on the mesh": 7.3}, "principal_values_in_HSE06_MHz": [42.4, 17.6, 17.6], "axis_of_b_in_HSE06": "0.26 0.17 0.95", "quadrupole_coupling_eQVzz/h_MHz": {"HSE06": -1.13, "DD-PBE0": -1.14, "r²SCAN": -1.14, "PBEsol": -1.11, "PBEsol on the mesh": -1.09}, "η_in_HSE06": 0.41}, {"nucleus": "⁶⁹Ga", "count": 1, "place_Å": "-0.07 1.88 2.62", "from_the_nearest_atom_with_the_most_spin_Å": 4.12, "neighbours": "4 N at 1.93 to 1.97 Å and 1 Li at 2.58 Å", "spin_on_each_atom": {"HSE06": 0.002, "DD-PBE0": 0.003, "r²SCAN": 0.002, "PBEsol": 0.004, "PBEsol on the mesh": 0.004}, "spin_in_its_sphere_in_HSE06": {"s": -0.001, "p": 0.001, "d": 0.003}, "isotropic_a_MHz": {"HSE06": -23.6, "DD-PBE0": -21.6, "r²SCAN": -25.6, "PBEsol": -15.1, "PBEsol on the mesh": -13.1}, "axial_b_MHz": {"HSE06": 1.85, "DD-PBE0": 1.92, "r²SCAN": 1.88, "PBEsol": 2.0, "PBEsol on the mesh": 1.98}, "principal_values_in_HSE06_MHz": [-26.0, -24.9, -19.9], "axis_of_b_in_HSE06": "-0.17 0.98 -0.09", "quadrupole_coupling_eQVzz/h_MHz": {"HSE06": 7.81, "DD-PBE0": 7.79, "r²SCAN": 7.64, "PBEsol": 7.69, "PBEsol on the mesh": 7.58}, "η_in_HSE06": 0.65}, {"nucleus": "¹⁴N", "count": 1, "place_Å": "0.00 2.00 -0.68", "from_the_nearest_atom_with_the_most_spin_Å": 2.84, "neighbours": "3 Ga at 1.89 to 1.91 Å and 1 Li at 1.93 Å", "spin_on_each_atom": {"HSE06": 0.095, "DD-PBE0": 0.098, "r²SCAN": 0.104, "PBEsol": 0.105, "PBEsol on the mesh": 0.097}, "spin_in_its_sphere_in_HSE06": {"s": 0.006, "p": 0.067}, "isotropic_a_MHz": {"HSE06": 15.8, "DD-PBE0": 15.3, "r²SCAN": 17.9, "PBEsol": 13.7, "PBEsol on the mesh": 13.4}, "core's_part_of_a_in_HSE06_MHz": -4.69, "axial_b_MHz": {"HSE06": 4.84, "DD-PBE0": 4.96, "r²SCAN": 5.25, "PBEsol": 5.06, "PBEsol on the mesh": 4.6}, "principal_values_in_HSE06_MHz": [25.5, 11.0, 10.9], "axis_of_b_in_HSE06": "0.20 0.96 -0.20", "quadrupole_coupling_eQVzz/h_MHz": {"HSE06": -1.43, "DD-PBE0": -1.41, "r²SCAN": -1.37, "PBEsol": -1.28, "PBEsol on the mesh": -1.29}, "η_in_HSE06": 0.23}, {"nucleus": "⁶⁹Ga", "count": 1, "place_Å": "-1.61 -0.91 2.60", "from_the_nearest_atom_with_the_most_spin_Å": 3.22, "neighbours": "4 N at 1.90 to 1.97 Å", "spin_on_each_atom": {"HSE06": -0.002, "DD-PBE0": -0.002, "r²SCAN": -0.003, "PBEsol": -0.001, "PBEsol on the mesh": -0.001}, "spin_in_its_sphere_in_HSE06": {"s": -0.001, "p": -0.003}, "isotropic_a_MHz": {"HSE06": -23.5, "DD-PBE0": -22.2, "r²SCAN": -25.4, "PBEsol": -20.5, "PBEsol on the mesh": -20.7}, "axial_b_MHz": {"HSE06": -0.56, "DD-PBE0": -0.54, "r²SCAN": -0.71, "PBEsol": -0.56, "PBEsol on the mesh": -0.56}, "principal_values_in_HSE06_MHz": [-24.6, -23.2, -22.6], "axis_of_b_in_HSE06": "0.96 0.25 -0.08", "quadrupole_coupling_eQVzz/h_MHz": {"HSE06": -14.4, "DD-PBE0": -14.3, "r²SCAN": -14.1, "PBEsol": -13.8, "PBEsol on the mesh": -13.8}, "η_in_HSE06": 0.45}, {"nucleus": "⁶⁹Ga", "count": 1, "place_Å": "3.16 0.06 -0.01", "from_the_nearest_atom_with_the_most_spin_Å": 4.02, "neighbours": "4 N at 1.91 to 2.26 Å and 1 Li at 2.51 Å", "spin_on_each_atom": {"HSE06": 0.004, "DD-PBE0": 0.005, "r²SCAN": 0.006, "PBEsol": 0.006, "PBEsol on the mesh": 0.006}, "spin_in_its_sphere_in_HSE06": {"s": 0.001, "p": 0.003}, "isotropic_a_MHz": {"HSE06": 14.4, "DD-PBE0": 15.6, "r²SCAN": 21.8, "PBEsol": 22.3, "PBEsol on the mesh": 25.9}, "axial_b_MHz": {"HSE06": 2.08, "DD-PBE0": 2.2, "r²SCAN": 2.58, "PBEsol": 2.58, "PBEsol on the mesh": 2.63}, "principal_values_in_HSE06_MHz": [18.6, 12.4, 12.3], "axis_of_b_in_HSE06": "0.90 0.34 0.27", "quadrupole_coupling_eQVzz/h_MHz": {"HSE06": 55.4, "DD-PBE0": 54.9, "r²SCAN": 53.5, "PBEsol": 52.4, "PBEsol on the mesh": 52.5}, "η_in_HSE06": 0.15}], "agreement_between_methods": {"about": "Each is against HSE06. The overlap is 1 − Σ|s − s′|/Σ(|s| + |s′|) over all atoms, and is 1 where their spins are the same. The counts and the mean are over the shells above that have a principal value of 5 MHz or more in HSE06, and the mean is of the changes' sizes, in the principal value whose axis lies nearest to that of HSE06's largest.", "DD-PBE0": {"overlap_of_the_atoms'_spins": 0.98, "shells_with_the_same_sign_of_a": "8 of 8", "same_strongest_shell": true, "mean_change_in_the_largest_principal_value_percent": 6}, "r²SCAN": {"overlap_of_the_atoms'_spins": 0.96, "shells_with_the_same_sign_of_a": "7 of 7", "same_strongest_shell": true, "mean_change_in_the_largest_principal_value_percent": 14}, "PBEsol": {"overlap_of_the_atoms'_spins": 0.91, "shells_with_the_same_sign_of_a": "8 of 8", "same_strongest_shell": true, "mean_change_in_the_largest_principal_value_percent": 26}}, "host_crystal": {"space_group": "P6_3mc", "primitive_cell_Å": ["3.1839 0.0000 0.0000", "-1.5920 2.7574 0.0000", "0.0000 0.0000 5.1846"], "supercell_matrix": [[3, -1, 1], [-2, -3, 2], [1, -2, -2]], "nearest_image_Å": 12.6}, "run_times": ["a rough start in PBEsol or PBEsol+U, an HSE06 relaxation, and the couplings in HSE06 and then in the three other methods, and in PBEsol on a mesh, in VASP (156 atoms): 7,140 s on 32 vCPUs (Intel Xeon)."]}